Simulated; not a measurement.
{"formula": "Rh2TiSb", "space_group": "I4/mmm", "property": "electric field gradients and quadrupole couplings", "method": {"name": "r²SCAN", "program": "dft", "known_error": "In our tests on 74 crystals, none a known magnet or with a U, 83 quadrupole couplings lay typically 10% from the measured ones, but small ones can be far off, and in four salts with nearly degenerate d orbitals Fe's Mössbauer splittings were mostly 1.6 to 3 times too large."}, "notes": ["The gradients are for atoms at rest. Vzz is the tensor's principal value of largest size. A coupling is the size of eQVzz/h, for the isotope's tabulated quadrupole moment Q (Stone, IAEA, INDC(NDS)-0833, 2021).", "Spin–orbit coupling is left out, which can move the gradients at and beside Sb. In our tests it moved some heavy elements' by next to nothing, and Bi's in Bi₂Se₃ by over half.", "The gradients are those of the magnetic state, whose order, uneven filling of the orbitals or slight distortion can give a site a gradient or an asymmetry that the structure's symmetry forbids. Where it makes a site's atoms differ, the largest is given. An NQR line leaves out the hyperfine field of that order, which would split it."], "caution": "Some of these results are doubtful; see the notes after them.", "structure": {"cell": {"a": 4.04, "c": 7.632}, "sites": [["Rh", "4d", 0, 0.5, 0.25], ["Ti", "2a", 0, 0, 0], ["Sb", "2b", 0, 0, 0.5]], "relaxed_in": "r²SCAN", "starting_structure": "a calculated one from the Alexandria database"}, "values": {"sites": {"Rh": {"Vzz_1e21_V_per_m2": 0.47, "asymmetry": 0.04}, "Ti": {"Vzz_1e21_V_per_m2": 0.16, "asymmetry": 0.26, "isotope": "49Ti", "quadrupole_coupling_size_MHz": 0.97, "highest_NQR_line_MHz": 0.206}, "Sb": {"Vzz_1e21_V_per_m2": 11.3, "asymmetry": 0.04, "Vzz_axis": "along c", "isotope": "121Sb", "quadrupole_coupling_size_MHz": 148, "highest_NQR_line_MHz": 44.5}}}, "ground_state": {"method": "r²SCAN", "program": "dft", "energy_above_hull_meV_per_atom": 122, "magnetic_order": "antiferromagnetic", "kind_of_order_is_decided_in_this_method": false}, "notes_on_the_results": {"notes": ["By Löwdin's projections, Sb's p orbital along the axis of Vzz holds 1.14 electrons, and the two across it 1.21 each on average. These counts move charge from anions to cations, so they compare only between sites with like neighbours, and to about 0.03 electron. In our tests an imbalance of under 0.2 electron followed the gradient poorly.", "At Rh and Ti, a coarser mesh of k-points may change the gradient by up to a quarter, or by 0.04 × 10²¹ V/m² where it is small.", "The remaining notes are on the crystal's structure and ground state.", "The magnetic order is undecided, since the lowest states are too close to rank with confidence. Only some starts reach its moments, and DFT often gives such a metal moments that the real one lacks, so this one's may not be real."]}, "run_times": {"this_property": ["r²SCAN single point with electric field gradients, 2 runs (8 atoms, spin-polarised): 2.2 min (3,200 k-points) and 2.3 min (1,728 k-points) on 16 vCPUs (Intel Xeon).", "r²SCAN single point (8 atoms, 1,728 k-points, spin-polarised): 54 s on 16 vCPUs (AMD EPYC).", "Together these used 86 vCPU-minutes."]}}